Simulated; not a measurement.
{"formula": "BaAgIrF6", "space_group": "P312", "property": "electronic permittivity and Born charges", "method": {"name": "HSE06 perturbation theory, with the ions held, on the structure from r²SCAN", "program": "dft", "known_error": "In our tests of HSE06 on 19 crystals without moments, the electronic permittivity was typically 2% from the measured one, and at worst 35% too low."}, "notes": ["The indices and the reflectance, at normal incidence, hold well below the gap and above the vibrations, and the polarisability is by Clausius and Mossotti's relation. A single permittivity is a mean over directions, and the single index and the reflectance follow from the mean electronic permittivity. The principal indices are listed lowest first, and the birefringence is their spread.", "Tensors have x along a and y in the plane of a and b, and a Born tensor is that of the atom at its site's listed position, with a row for each direction of the field.", "The values leave out spin–orbit coupling.", "The remaining notes are on the crystal's structure and ground state.", "r²SCAN puts Cu's and Ag's filled d levels too high, so such a compound's gap is typically 1 to 2 eV too narrow, and can close.", "With spin–orbit coupling a gap in r²SCAN is usually too narrow, so it needn't be nearer the real one than the gap without."], "caution": "Some of these results are doubtful; see the notes after them.", "structure": {"cell": {"a": 5.931, "c": 5.243}, "sites": [["Ag", "1a", 0, 0, 0], ["Ba", "1d", "1/3", "2/3", 0.5], ["Ir", "1e", "2/3", "1/3", 0], ["F", "6l", 0.3855, 0.0511, 0.785]], "relaxed_in": "r²SCAN", "starting_structure": "a calculated one from the Alexandria database"}, "values": {"electronic_permittivity": 2.36, "refractive_index": 1.54, "principal_refractive_indices": [1.5, 1.554, 1.554], "birefringence": 0.054, "reflectance_below_the_gap": 0.045, "electronic_polarisability_Å3_per_formula_unit": 11.9, "electronic_permittivity_tensor": [[2.41, 0, 0], [0, 2.41, 0], [0, 0, 2.25]], "born_charges_e": [{"site": "Ag", "mean": 1.31, "tensor": [[1.54, 0, 0], [0, 1.54, 0], [0, 0, 0.83]]}, {"site": "Ba", "mean": 2.76, "tensor": [[2.69, 0, 0], [0, 2.69, 0], [0, 0, 2.91]]}, {"site": "Ir", "mean": 2.56, "tensor": [[2.71, 0, 0], [0, 2.71, 0], [0, 0, 2.28]]}, {"site": "F", "mean": -1.11, "tensor": [[-0.95, -0.29, -0.05], [-0.28, -1.36, -0.63], [-0.01, -0.65, -1.0]]}]}, "ground_state": {"method": "r²SCAN", "program": "dft", "energy_above_hull_meV_per_atom": 99, "magnetic_order": "none"}, "notes_on_the_results": {"notes": ["The structure's stability wasn't tested in HSE06. In r²SCAN a vibration at Γ is imaginary, at 41i cm⁻¹."]}, "run_times": {"this_property": ["HSE06 single point (9 atoms, 36 k-points): 14 s on 16 vCPUs (Intel Xeon).", "HSE06 DFPT permittivity and Born charges with their ground state (9 atoms, 36 k-points, further k-points of its own for the field's response): 41 s on 16 vCPUs (Intel Xeon).", "Together these used 15 vCPU-minutes."]}}